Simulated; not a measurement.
{"series": "Binding of C₃H₄N₂, to give Cr(III) with n × imidazole, at a net charge of +3", "what_changes": "the number of ligands, n", "about": "These values are gathered from the members' own records, and the series may have further members that aren't given here. A pair of members is compared in the methods that have both. The methods disagree on it if two put it in opposite orders, each by more than any stated margin, and it's otherwise too close to tell if one is within that margin. Signs are counted likewise. A percentage is null where the mean size is within the margin. Agreement between methods doesn't show that they're right.", "quantities": [{"quantity": "log₁₀ K of binding, with 12 outer waters", "methods_and_checks": ["Single points in def2-TZVPD and SMD water, with any CCSD(T) in a local approximation (DLPNO) and near its basis limit, on B3LYP-D4's structures and vibrations of the lowest forms that a learned potential proposed, at 25 °C. Any CCSD(T) has ωB97M-V's outer waters. All methods share their arrangements, which scatter by about 6 kJ/mol a solute, so small differences between members may be chance. Against 553 binding constants that were measured, or follow from measured constants, ωB97M-V's values with 12 outer waters were 2.5 powers of ten off on average (50% of their mean size), with a mean error of +1.8. The other methods' average misses were: PBE0-D3(BJ) 3.3, r²SCAN-D4 2.9, CCSD(T) 2.5 (on 131). Between like-charged cases that differ only in the ion or the ligand, the 2741 changes were off by 67% of their measured mean size, and 92% of the 1754 of a power of ten or more had the right sign. Within one oxidation state, the 2708 changes were off by 67% of their measured mean size, and 92% of the 1736 of a power of ten or more had the right sign. The check of ωB97M-V, whose marks were 2 powers of ten, 50% and 85%, was missed."], "members": [{"member": "n = 1", "note": "[Cr(H₂O)₆]³⁺ + C₃H₄N₂ ⇌ [Cr(C₃H₄N₂)(H₂O)₅]³⁺ + H₂O.", "ωB97M-V": 5.4, "PBE0-D3(BJ)": 5.3, "r²SCAN-D4": 4.7}, {"member": "n = 2", "note": "[Cr(C₃H₄N₂)(H₂O)₅]³⁺ + C₃H₄N₂ ⇌ [Cr(C₃H₄N₂)₂(H₂O)₄]³⁺ + H₂O.", "ωB97M-V": 4.4, "PBE0-D3(BJ)": 4.3, "r²SCAN-D4": 3.7}], "agreement": {"margin": 0.5, "all methods": {"on_each_member's_sign": {"agree": 2, "disagree": 0}, "on_each_pair's_order": {"agree": 1, "disagree": 0}}, "PBE0-D3(BJ) against ωB97M-V": {"on_each_member's_sign": {"agree": 2, "disagree": 0}, "on_each_pair's_order": {"agree": 1, "disagree": 0}, "mean_difference": -0.1, "mean_absolute_difference_as_percent_of_the_mean_size": 2.0, "mean_absolute_difference_in_changes_between_members_as_percent_of_their_mean_size": 0.0}, "r²SCAN-D4 against ωB97M-V": {"on_each_member's_sign": {"agree": 2, "disagree": 0}, "on_each_pair's_order": {"agree": 1, "disagree": 0}, "mean_difference": -0.7, "mean_absolute_difference_as_percent_of_the_mean_size": 14.3, "mean_absolute_difference_in_changes_between_members_as_percent_of_their_mean_size": 0.0}}}, {"quantity": "log₁₀ K of binding, with no outer waters", "methods_and_checks": ["Single points in def2-TZVPD and SMD water, with any CCSD(T) in a local approximation (DLPNO) and near its basis limit, on B3LYP-D4's structures and vibrations of the lowest forms that a learned potential proposed, at 25 °C. Each species' form was chosen by ωB97M-V, allowing for outer waters, and so needn't be its lowest without them, or in another method. Against 553 binding constants that were measured, or follow from measured constants, ωB97M-V's values with no outer waters were 9.3 powers of ten off on average (185% of their mean size), with a mean error of +9.3. The other methods' average misses were: PBE0-D3(BJ) 10.0, r²SCAN-D4 10.1, LC-ωPBE-D3(BJ) 10.4, CCSD(T) 9.1 (on 188). Between like-charged cases that differ only in the ion or the ligand, the 2741 changes were off by 121% of their measured mean size, and 93% of the 1754 of a power of ten or more had the right sign. Within one oxidation state, the 2708 changes were off by 120% of their measured mean size, and 93% of the 1736 of a power of ten or more had the right sign. The check of ωB97M-V, whose marks were 2 powers of ten, 50% and 85%, was missed."], "members": [{"member": "n = 1", "note": "[Cr(H₂O)₆]³⁺ + C₃H₄N₂ ⇌ [Cr(C₃H₄N₂)(H₂O)₅]³⁺ + H₂O.", "ωB97M-V": 6.6, "PBE0-D3(BJ)": 7.5, "r²SCAN-D4": 6.6, "LC-ωPBE-D3(BJ)": 8.2}, {"member": "n = 2", "note": "[Cr(C₃H₄N₂)(H₂O)₅]³⁺ + C₃H₄N₂ ⇌ [Cr(C₃H₄N₂)₂(H₂O)₄]³⁺ + H₂O.", "ωB97M-V": 6.9, "PBE0-D3(BJ)": 7.5, "r²SCAN-D4": 7.0, "LC-ωPBE-D3(BJ)": 8.5}], "agreement": {"margin": 0.5, "all methods": {"on_each_member's_sign": {"agree": 2, "disagree": 0}, "on_each_pair's_order": {"agree": 0, "disagree": 0, "too_close_to_tell": 1}}, "PBE0-D3(BJ) against ωB97M-V": {"on_each_member's_sign": {"agree": 2, "disagree": 0}, "on_each_pair's_order": {"agree": 0, "disagree": 0, "too_close_to_tell": 1}, "mean_difference": 0.75, "mean_absolute_difference_as_percent_of_the_mean_size": 11.1, "mean_absolute_difference_in_changes_between_members_as_percent_of_their_mean_size": null}, "r²SCAN-D4 against ωB97M-V": {"on_each_member's_sign": {"agree": 2, "disagree": 0}, "on_each_pair's_order": {"agree": 0, "disagree": 0, "too_close_to_tell": 1}, "mean_difference": 0.05, "mean_absolute_difference_as_percent_of_the_mean_size": 0.7, "mean_absolute_difference_in_changes_between_members_as_percent_of_their_mean_size": null}, "LC-ωPBE-D3(BJ) against ωB97M-V": {"on_each_member's_sign": {"agree": 2, "disagree": 0}, "on_each_pair's_order": {"agree": 0, "disagree": 0, "too_close_to_tell": 1}, "mean_difference": 1.6, "mean_absolute_difference_as_percent_of_the_mean_size": 23.7, "mean_absolute_difference_in_changes_between_members_as_percent_of_their_mean_size": null}}}, {"quantity": "the product's shortest bond from the centre to that ligand, in Å", "methods_and_checks": ["B3LYP-D4 in C-PCM water, with no outer waters. Each species' form was chosen by ωB97M-V, allowing for outer waters, and so needn't be its lowest without them, or in another method."], "members": [{"member": "n = 1", "note": "In [Cr(C₃H₄N₂)(H₂O)₅]³⁺.", "B3LYP-D4": 2.004}, {"member": "n = 2", "note": "In [Cr(C₃H₄N₂)₂(H₂O)₄]³⁺.", "B3LYP-D4": 2.009}]}]}